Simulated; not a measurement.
{"formula": "Ti3NbGe2C2", "space_group": "P3m1", "property": "optical response and colour of a metal", "method": {"name": "r²SCAN", "program": "dft", "known_error": "In our tests on 21 metals, its reflectance near 633 nm missed the measured one by 4 percentage points in the median, but by 19 to 28 in copper, TiN and AuAl₂, and in an earlier test by 38 in VN."}, "notes": ["The spectrum is that of independent particles, without local fields or spin–orbit coupling. The free electrons' damping isn't calculated, but taken as 0.1 eV. The transitions between bands are smeared by 0.1 eV, and their lifetimes, which would smooth peaks and dips, are left out.", "A reflectance is a flat surface's at normal incidence, and the colour is that of its mirror reflection in daylight. They and ε are means over polarisations. The film is free-standing and has that mean ε, and the sunlight is AM1.5G. The sphere is far smaller than the wavelength, and a value for a range is a mean over photon energy.", "The lowest plasmon is taken as the first energy at which ε₁ rises through zero with an ε₂ under 2, or under 5 if that zero is sharp. The strongest peak of energy loss can lie far higher. Over 8 eV ε₁ often grazes zero, so the plasmon can be many eV wide, and another zero could have counted. Its energy hasn't been tested against measurement."], "structure": {"cell": {"a": 3.103, "c": 12.978}, "sites": [["Ti", "1a", 0, 0, 0], ["Ti", "1a", 0, 0, 0.3172], ["Ti", "1b", "1/3", "2/3", 0.4944], ["Nb", "1b", "1/3", "2/3", 0.8151], ["Ge", "1a", 0, 0, 0.6521], ["Ge", "1b", "1/3", "2/3", 0.1586], ["C", "1c", "2/3", "1/3", 0.4055], ["C", "1c", "2/3", "1/3", 0.9134]], "relaxed_in": "r²SCAN", "starting_structure": "a calculated one, made by putting other elements into a structure from the Materials Project or the Crystallography Open Database and relaxing it with the learned potential PET-OMat"}, "values": {"unscreened_plasma_energy_of_free_electrons_eV": 4.6, "least_unscreened_plasma_energy_over_polarisations_eV": 3.36, "polarisation_of_plasmon_and_onset": "across c", "lowest_plasmon_eV": 20.68, "interband_onset_eV": null, "reflectance_percent": {"450 nm": 48, "550 nm": 45, "633 nm": 49, "650 nm": 49}, "permittivity_at_633_nm": {"ε1": 2.4, "ε2": 17}, "interband_ε2": {"0.5 eV": 39, "0.75 eV": 35, "1 eV": 34, "1.25 eV": 24, "1.5 eV": 20, "2 eV": 16, "3 eV": 15, "5 eV": 13}, "colour_CIELAB": {"L*": 73, "a*": 3, "b*": -2, "C*": 3}, "sunlight_absorbed_by_an_opaque_piece_percent": 45, "daylight_through_a_10_nm_film_percent": 28, "width_of_hyperbolic_range_eV": 0.0, "absorption_of_a_small_sphere_in_water_um2_per_um3": {"400 to 700 nm": 13, "700 to 1350 nm": 6.2}, "mean_interband_ε2_from_800_to_2500_nm": 30}, "ground_state": {"method": "r²SCAN", "program": "dft", "energy_above_hull_meV_per_atom": 19, "magnetic_order": "none"}, "notes_on_the_results": {"notes": ["The free electrons' plasma energy is 4.60 eV (5.1 across c and 3.4 along c). The plasmon is given for light polarised across c, where the crystal conducts best. That polarisation's ε₁ first rises through zero at 1.67 eV, but with an ε₂ of 20 that is too damped to count as a plasmon. The lowest zero that is sharp, or has little loss, is the plasmon at 20.68 eV.", "For light polarised across c, the ε₂ of the transitions between bands is already over 1 at 0.3 eV, the lowest energy that is looked at, so no onset is given. A clear window, in which it stays under 1 just above the plasmon, is looked for only where the plasmon lies under 5 eV.", "At 633 nm, depending on the polarisation, it reflects 50% across c and 46% along c, a contrast of 4 points.", "The absorption of a small sphere of it in water has no strong, clear peak between 0.5 and 5 eV, but rises to 38 μm² per μm³ by 5 eV. The sphere's plasmon needs ε₁ near −3.5 and a small ε₂.", "From 4.30 eV to 5.71 eV, ε₁ is negative for one polarisation and positive for another, and that is the widest of several such stretches. But to count as hyperbolic it has to be larger in size than ε₂ in both, and no such range is 0.05 eV wide. Within that stretch it comes nearest at 5.28 eV, where ε is −3.7 + 12i across c and 4.3 + 14i along c."]}, "run_times": {"this_property": ["r²SCAN single point with independent-particle optics (8 atoms, 784 k-points, 55 empty bands, k·p interpolation between the k-points): 42 min on 4 vCPUs (AMD EPYC)."]}}